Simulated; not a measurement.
{"formula": "SbICl8", "space_group": "P4_1", "property": "orbital make-up of the electronic states", "method": {"name": "r²SCAN+rVV10, with Löwdin's projections of the states", "program": "our DFT code", "known_error": "In our tests on 61 crystals, our DFT code and VASP agreed within 0.05 eV on a centre and 1 point on a share nine times in ten, but another choice of orbitals often changes a share by 10 to 60% of itself, and typically moves a centre by 0.1 eV, or by 0.3 for an early metal's d and 0.7 for a metal's p."}, "notes": ["Our DFT code projects the states on free atoms' orbitals, made orthogonal by Löwdin's method, and our own script averages over energy, so counts and shares are approximate.", "A shell's centre is the mean energy of the middle 80% of its filled states, over all its element's atoms, and its marks are the means around their 10% and 90% points. Its count includes its share of the bonds, so a formally empty shell has one too.", "Energies are from the valence-band top, and states are counted down to −17 eV. A shell may have gaps between its marks, so its centre is a mean and needn't be a level. Weight in a distant band can pull a mark far out, and the centre too.", "The shares of the highest filled and the lowest empty state are means over any states that are degenerate with them. Those within 0.3 eV can differ, since a flatter band nearby can outweigh that state.", "The rest of the states lies in shells that aren't named, such as most elements' outer s, or in no orbital, as between the atoms.", "These states are calculated without spin–orbit coupling, which would split I 5p and Sb 5p.", "The remaining notes are on the crystal's structure and ground state.", "The gap of a halide in r²SCAN+rVV10 is typically 25 to 35% too narrow, by our tests."], "structure": {"cell": {"a": 6.93, "c": 23.798}, "sites": [["Sb", "4a", -0.0028, 0.248, 0], ["I", "4a", 0.1402, 0.2382, 0.3792], ["Cl", "4a", 0.0621, 0.1985, 0.81], ["Cl", "4a", 0.0602, 0.1109, 0.208], ["Cl", "4a", 0.0898, 0.4655, 0.5464], ["Cl", "4a", 0.1979, 0.7266, 0.8171], ["Cl", "4a", 0.228, 0.4078, 0.9438], ["Cl", "4a", 0.2113, 0.587, 0.1872], ["Cl", "4a", 0.246, 0.7268, 0.4316], ["Cl", "4a", 0.3015, 0.4216, 0.3111]], "relaxed_in": "r²SCAN+rVV10", "starting_structure": "a measured one from the Crystallography Open Database"}, "values": {"filled_shells": {"Sb 5s": {"electrons_per_atom": 1.3, "centre_eV": -10.47, "lower_mark_eV": -15.7, "upper_mark_eV": -8.2}, "Sb 5p": {"electrons_per_atom": 2.2, "centre_eV": null, "lower_mark_eV": null, "upper_mark_eV": -4.0}, "I 5p": {"electrons_per_atom": 3.9, "centre_eV": null, "lower_mark_eV": null, "upper_mark_eV": -0.1}, "Cl 3p": {"electrons_per_atom": 5.3, "centre_eV": -1.87, "lower_mark_eV": -4.6, "upper_mark_eV": -0.6}}, "shares_within_0.3_eV_of_the_valence_band_top_percent": {"Cl 3p": 59, "I 5p": 39, "the rest": 1}, "shares_within_0.3_eV_of_the_conduction_band_bottom_percent": {"Cl 3p": 60, "Sb 5s": 30, "I 5p": 5, "Sb 5p": 1, "the rest": 5}, "shares_of_the_highest_filled_state_percent": {"Cl 3p": 64, "I 5p": 35, "the rest": 1}, "shares_of_the_lowest_empty_state_percent": {"Cl 3p": 60, "Sb 5s": 32, "I 5p": 2, "Sb 5p": 1, "the rest": 5}}, "ground_state": {"method": "r²SCAN+rVV10", "program": "our DFT code", "energy_above_hull_meV_per_atom": 0, "magnetic_order": "none"}, "notes_on_the_results": {"notes": ["Part of Sb 5p lies far down, among the s bands, which pull its lower mark down to −14.6 eV, and can pull its centre too, which comes out at −7.36 eV, so neither is given as a value.", "Part of I 5p lies far down, among the s bands, which pull its lower mark down to −9.0 eV, and can pull its centre too, which comes out at −3.59 eV, so neither is given as a value."]}, "run_times": {"this_property": ["Our DFT code, r²SCAN+rVV10 single point with density of states (40 atoms, 48 k-points, 192-point k-mesh for the density of states): 7.2 min on 16 vCPUs (Intel Xeon)."]}}